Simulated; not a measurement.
{"material": "Rh2MoO6", "space_group": "P4_2/mnm (136)", "method": "Plane-wave PAW DFT in our DFT code, on a perfect, fully ordered crystal, which may really be disordered, or stable only at another pressure or temperature. The main method, r²SCAN, relaxed it at 0 K within its space group, and searched its primitive cell for a lower electronic or magnetic state. Its Fermi surface is in r²SCAN, PBEsol, LAK (the meta-GGA of Lebeda, Aschebrock and Kümmel), HSE06 and r²SCAN with spin–orbit coupling, all from that structure and any moments, with no further search. Spin–orbit coupling is left out unless it's named. The interpolated bands were cut into sheets at a row of energies, for a thermal mean at 295 K, and Chambers's formula was summed over the electrons' semiclassical orbits on them, without magnetic breakdown. Except in any section on phonons, the scattering isn't calculated. Every state is assumed to have either the same mean free path λ or the same relaxation time, whose size then cancels from the weak-field Hall coefficient.", "definitions": "The Hall tensor R is that of E = (R B) × J, and is negative for electrons. Its mean is a third of its trace. The Hall density is 1/|eR|, from that mean, and counts the carriers only for a single round pocket. ρλ is the resistivity times an equal path, and its mean is that of the mean conductivity. The Hall mobility is the size of the mean R over the mean resistivity, so in an anisotropic metal it mixes directions. It's left out where the anisotropy is extreme, or puts it above the mobility for every choice of axes. The ballistic conductance is per area of the named plane. x lies along a, y in the plane of a and b, and z at right angles to both.", "tests": "Our tests, as shares of a Hall tensor's largest component (or of 0.5e-10 m³/C, if that is more), for assumed scattering: in the main method, finer meshes and sheets moved about 4,000 metals' tensors at 0 K by a median 0.3%, about one in 100 by over 10%, and the worst by 56%. Our own sum over the triangles stands in for the orbits where the usual sheets failed, where ρλ differs over tenfold between directions, or where the tensors at 0 and 295 K lie very far apart. In PBEsol, VASP with BoltzTraP2 repeated 131 cells of up to 8 atoms within a median 2.5% for equal paths and 5% for equal times, though a tenth were over about 20% off, and the worst 73%. The finer settings moved the mean transverse magnetoresistance at 100 T nm by a median 0.3% of itself and up to 20%, where it's over 0.001%. HSE06's k-mesh is twice as coarse as the others', and neither it nor the phonons' meshes were tested.", "lab_check": "Our Hall coefficients missed their lab check, which was fixed beforehand for equal paths. In 15 nonmagnetic compounds at room temperature, two of them silicides and none an aluminide, the main method's differed from the measured ones by a median 59%, with one sign wrong, and 5 of 14 elements' signs were wrong too. For equal times the compounds' differed by 57%, with no sign wrong. With the phonons' own scattering they differed by 39%, with no sign wrong, in the 14 that gave a value. Most of the measurements are of films or were read off figures, and three doubtful ones were left out. Other studies of three of our worst misses, which we looked for only afterwards, differ from those used by up to tenfold and lie nearer to ours, so these figures may overstate our errors up to twofold.", "doubts": ["Some of these results are doubtful; see the notes after them."], "with_the_phonons'_scattering": "Its phonons weren't calculated, so its stability is unchecked too.", "Hall_coefficient_at_295_K_for_assumed_scattering_1e-10_m3_C": {"r²SCAN": {"equal_mean_free_paths": {"field along a": 16.7, "field along c": -3.62, "mean": 9.91}, "equal_relaxation_times": {"field along a": -20.5, "field along c": -16.4, "mean": -19.1}}, "PBEsol": {"equal_mean_free_paths": {"field along a": 5.71, "field along c": -3.2, "mean": 2.74}, "equal_relaxation_times": {"field along a": -0.83, "field along c": 0.864, "mean": -0.265}}, "LAK": {"equal_mean_free_paths": {"field along a": 29.2, "field along c": -13.6, "mean": 14.9}, "equal_relaxation_times": {"field along a": -62.2, "field along c": -79.0, "mean": -67.8}}, "r²SCAN with spin–orbit coupling": {"equal_mean_free_paths": {"field along a": 16.8, "field along c": -3.27, "mean": 10.1}, "equal_relaxation_times": {"field along a": -20.8, "field along c": -16.4, "mean": -19.3}}}, "no_result": {"HSE06": "It has a gap, or at least no Fermi surface that could be resolved at 0 K."}, "its_mean_for_equal_paths": {"sign": "All 4 methods with a value have it positive, though they share that assumption.", "range_across_methods_1e-10_m3_C": 12.2, "as_percent_of_their_mean_size": 130.0, "equal_times_give_the_opposite_sign_in": ["r²SCAN", "PBEsol", "LAK", "r²SCAN with spin–orbit coupling"]}, "by_band_in_r²SCAN_for_equal_paths": {"about": "The bands near the Fermi level, upwards in energy, but for those with next to no part. Two that a screw axis sticks together on a face of the zone count as one.", "bands": [{"percent_of_the_conductivity": 56.8, "part_of_the_mean_Hall_coefficient_1e-10_m3_C": 24.2}, {"percent_of_the_conductivity": 43.2, "part_of_the_mean_Hall_coefficient_1e-10_m3_C": -14.3}]}, "magnetoresistance": {"about": "The rise of the resistivity in a field, in % and to no finer than 0.001, for equal paths. It depends only on the field times the path. A mean is over fields and currents along x, y and z. These values have no lab check.", "transverse_mean": {"r²SCAN": {"100 T nm": 0.77, "1000 T nm": 46.0}, "PBEsol": {"100 T nm": 1.5, "1000 T nm": 38.0}, "LAK": {"100 T nm": 0.92, "1000 T nm": 61.0}, "r²SCAN with spin–orbit coupling": {"100 T nm": 0.82, "1000 T nm": 46.0}}, "longitudinal_mean": {"r²SCAN": {"100 T nm": 0.13, "1000 T nm": 4.8}, "PBEsol": {"100 T nm": 0.64, "1000 T nm": 12.0}, "LAK": {"100 T nm": 0.088, "1000 T nm": 3.0}, "r²SCAN with spin–orbit coupling": {"100 T nm": 0.13, "1000 T nm": 4.6}}, "in_r²SCAN_at_100_T_nm": {"field along x": {"current along x": 0.17, "current along y": 0.84, "current along z": 0.81}, "field along y": {"current along x": 0.84, "current along y": 0.17, "current along z": 0.81}, "field along z": {"current along x": 0.67, "current along y": 0.67, "current along z": 0.048}}}, "Fermi_surface": {"r²SCAN": {"rho_lambda_1e-16_ohm_m2": {"along a": 68.8, "along c": 49.7, "mean": 61.0}, "mean_speed_1e5_m_s": 1.69, "ballistic_conductance_1e15_S_m2": {"(001)": 0.139, "(100)": 0.108, "(110)": 0.118, "(101)": 0.117, "(111)": 0.12}}, "PBEsol": {"rho_lambda_1e-16_ohm_m2": {"along a": 24.9, "along c": 26.3, "mean": 25.3}, "mean_speed_1e5_m_s": 1.55, "ballistic_conductance_1e15_S_m2": {"(001)": 0.27, "(100)": 0.29, "(110)": 0.296, "(101)": 0.299, "(111)": 0.299}}, "LAK": {"rho_lambda_1e-16_ohm_m2": {"along a": 132.0, "along c": 100.0, "mean": 119.0}, "mean_speed_1e5_m_s": 1.61, "ballistic_conductance_1e15_S_m2": {"(001)": 0.0703, "(100)": 0.0571, "(110)": 0.0606, "(101)": 0.0603, "(111)": 0.0615}}, "r²SCAN with spin–orbit coupling": {"rho_lambda_1e-16_ohm_m2": {"along a": 69.1, "along c": 49.9, "mean": 61.2}, "mean_speed_1e5_m_s": 1.67, "ballistic_conductance_1e15_S_m2": {"(001)": 0.139, "(100)": 0.107, "(110)": 0.117, "(101)": 0.117, "(111)": 0.12}}}, "at_0_K": {"Hall_coefficient_1e-10_m3_C": {"r²SCAN": {"equal_mean_free_paths": {"field along a": 28.2, "field along c": 5.5, "mean": 20.7}, "equal_relaxation_times": {"field along a": -23.0, "field along c": -23.0, "mean": -23.0}}, "LAK": {"equal_mean_free_paths": {"field along a": 65.0, "field along c": 25.6, "mean": 51.8}, "equal_relaxation_times": {"field along a": -72.6, "field along c": -100.0, "mean": -81.9}}, "HSE06": "It has a gap, or at least no Fermi surface that could be resolved at 0 K.", "r²SCAN with spin–orbit coupling": {"equal_mean_free_paths": {"field along a": 28.4, "field along c": 5.36, "mean": 20.7}, "equal_relaxation_times": {"field along a": -23.0, "field along c": -23.2, "mean": -23.1}}}, "largest_change_of_a_component_with_finer_meshes_and_sheets_in_r²SCAN": {"equal_mean_free_paths": {"1e-10_m3_C": 0.035, "percent_of_the_largest_component": 0.1}, "equal_relaxation_times": {"1e-10_m3_C": 0.044, "percent_of_the_largest_component": 0.2}}}, "copper_calculated_likewise": {"Hall_coefficient_at_295_K_1e-10_m3_C": {"with_the_phonons'_scattering": {"r²SCAN": -0.399, "PBEsol": -0.389, "RPBE": -0.477}, "equal_mean_free_paths": {"r²SCAN": -0.357, "PBEsol": -0.358, "LAK": -0.35, "HSE06": -0.375}, "equal_relaxation_times": {"r²SCAN": -0.452, "PBEsol": -0.453, "LAK": -0.444, "HSE06": -0.472}}, "transverse_magnetoresistance_at_100_T_nm_percent": {"r²SCAN": 0.027, "PBEsol": 0.027, "LAK": 0.027, "HSE06": 0.028}}, "structure_in_r²SCAN": {"conventional_cell": {"lengths_A": [4.6063, 4.6063, 9.0818], "angles_deg": [90.0, 90.0, 90.0]}, "primitive_vectors_A": [[4.6063, 0.0, 0.0], [0.0, 4.6063, 0.0], [0.0, 0.0, 9.0818]], "fractional_sites": [["Rh", 0.0, 0.0, 0.3316], ["Rh", 0.5, 0.5, 0.8316], ["Rh", 0.5, 0.5, 0.1684], ["Rh", 0.0, 0.0, 0.6684], ["Mo", 0.0, 0.0, 0.0], ["Mo", 0.5, 0.5, 0.5], ["O", 0.302, 0.302, 0.0], ["O", 0.698, 0.698, 0.0], ["O", 0.198, 0.802, 0.5], ["O", 0.802, 0.198, 0.5], ["O", 0.3036, 0.3036, 0.3432], ["O", 0.6964, 0.6964, 0.3432], ["O", 0.1964, 0.8036, 0.8432], ["O", 0.8036, 0.1964, 0.8432], ["O", 0.1964, 0.8036, 0.1568], ["O", 0.8036, 0.1964, 0.1568], ["O", 0.3036, 0.3036, 0.6568], ["O", 0.6964, 0.6964, 0.6568]]}, "notes_on_the_results": {"doubts": ["It has a gap, or nearly one, in HSE06, so it may be no metal. A hybrid's coarse mesh can open a false gap.", "The mean Hall coefficient's sign depends on the scattering: r²SCAN's for equal paths is the opposite of that for equal times, and so may be wrong."]}, "run_times": ["r²SCAN relaxation of the crystal, with a search for lower electronic states, in our DFT code (18 atoms): 348 s on 32 vCPUs (Intel Xeon).", "r²SCAN Fermi sheets at 295 K, with their orbits in a magnetic field, in our DFT code (18 atoms): 190 s on 16 vCPUs (Intel Xeon).", "r²SCAN Fermi sheets at 0 K, with their orbits in a magnetic field, in our DFT code, 2 runs (18 atoms): 31 to 32 s each on 16 vCPUs (AMD EPYC, Intel Xeon).", "PBEsol Fermi sheets at 295 K, with their orbits in a magnetic field, in our DFT code (18 atoms): 162 s on 16 vCPUs (AMD EPYC).", "LAK Fermi sheets at 295 K, with their orbits in a magnetic field, in our DFT code (18 atoms): 49 s on 16 vCPUs (AMD EPYC).", "LAK Fermi sheets at 0 K, with their orbits in a magnetic field, in our DFT code (18 atoms): 34 s on 16 vCPUs (AMD EPYC 9755).", "HSE06 Fermi sheets at 295 K, with their orbits in a magnetic field, in our DFT code (18 atoms): 393 s on 16 vCPUs (Intel Xeon).", "HSE06 Fermi sheets at 0 K, with their orbits in a magnetic field, in our DFT code (18 atoms): 299 s on 16 vCPUs (Intel Xeon).", "r²SCAN with spin–orbit coupling Fermi sheets at 295 K, with their orbits in a magnetic field, in our DFT code (18 atoms): 218 s on 16 vCPUs (AMD EPYC 9755).", "r²SCAN with spin–orbit coupling Fermi sheets at 0 K, with their orbits in a magnetic field, in our DFT code (18 atoms): 66 s on 16 vCPUs (AMD EPYC 9R45)."]}